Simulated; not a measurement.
{"formula": "Rb2K2HgAs2", "space_group": "R-3m", "property": "electric field gradients and quadrupole couplings", "method": {"name": "r²SCAN+rVV10", "program": "dft", "known_error": "These runs use's own PAW data, which differ from the ground state's."}, "notes": ["The gradients are for atoms at rest. Vzz is the tensor's principal value of largest size. A coupling is the size of eQVzz/h, for the isotope's tabulated quadrupole moment Q (Stone, IAEA, INDC(NDS)-0833, 2021).", "Spin–orbit coupling is left out, which can move the gradients at and beside Hg. In our tests it moved some heavy elements' by next to nothing, and Bi's in Bi₂Se₃ by over half.", "We haven't compared a gradient at Hg with measurement, so the known error doesn't cover it.", "The remaining notes are on the crystal's structure and ground state.", "Without spin–orbit coupling, a narrow gap in r²SCAN+rVV10 of a compound of Sb, Te, Hg or Tl can be too wide as well as too narrow."], "structure": {"cell": {"a": 5.778, "c": 28.701}, "sites": [["Rb", "6c", 0, 0, 0.2064], ["K", "6c", 0, 0, 0.385], ["Hg", "3a", 0, 0, 0], ["As", "6c", 0, 0, 0.0864]], "relaxed_in": "r²SCAN+rVV10", "starting_structure": "a calculated one from the Open Quantum Materials Database"}, "values": {"sites": {"Rb": {"Vzz_1e21_V_per_m2": 1.02, "asymmetry": 0.0, "isotope": "87Rb", "quadrupole_coupling_size_MHz": 3.29, "highest_NQR_line_MHz": 1.64}, "K": {"Vzz_1e21_V_per_m2": 2.93, "asymmetry": 0.0, "isotope": "39K", "quadrupole_coupling_size_MHz": 4.27, "highest_NQR_line_MHz": 2.13}, "Hg": {"Vzz_1e21_V_per_m2": -69.5, "asymmetry": 0.0, "Vzz_axis": "along c (towards a neighbouring As)", "isotope": "201Hg", "quadrupole_coupling_size_MHz": 651, "highest_NQR_line_MHz": 325}, "As": {"Vzz_1e21_V_per_m2": 14.6, "asymmetry": 0.0, "isotope": "75As", "quadrupole_coupling_size_MHz": 110, "highest_NQR_line_MHz": 54.9}}}, "ground_state": {"method": "r²SCAN+rVV10", "program": "dft", "energy_above_hull_meV_per_atom": 4, "magnetic_order": "none"}, "run_times": {"this_property": ["r²SCAN+rVV10 single point with electric field gradients (7 atoms, 196 k-points): 22 s on 4 vCPUs (Intel Xeon)."]}}